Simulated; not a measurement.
{"formula": "Ba3YbRuIrO9", "space_group": "P6_3mc", "property": "Bader charges", "method": {"name": "r²SCAN, with Bader's analysis of the density", "program": "our DFT code", "known_error": "In our tests on over 100 crystals, our DFT code's and VASP's mean charges of an element differed by 0.01 e in the median, and by about 0.3 e at most, in perchlorates, where our DFT code's match a calculation with all the electrons."}, "notes": ["Sites are numbered by element in the order of the structure's list, and are given only where an element's atoms differ by 0.05 e or more.", "A Bader charge is not an oxidation state: in a salt it's usually smaller, and in an alloy it also counts how the atoms share the space.", "Our own script averages the atoms' charges, and gives any maximum of the density on a bond between two like atoms of a non-metal or metalloid to those atoms.", "The values leave out spin–orbit coupling.", "The remaining notes are on the crystal's structure and ground state.", "r²SCAN binds trivalent Yb too weakly, by about 0.6 eV for each Yb atom beyond its usual error, and divalent YbCl₂ by 0.4, in our tests against measurement. It also puts Yb's filled 4f levels too high, which narrows the gap of a compound of divalent Yb or closes it.", "Beside the open 4f shell of trivalent Ce, Eu or Yb, the gap in r²SCAN usually opens at the 4f levels, and was 4 to 8 times too narrow in our tests on five oxides.", "The magnetic orders were compared without spin–orbit coupling, which is strong on Ru, and can change which is lowest.", "r²SCAN can choose the wrong magnetic order, or give one to a crystal that really has none."], "caution": "The crystal's structure or ground state is in some doubt; see the notes after the results.", "values": {"mean_charges_e": {"Ba": 1.61, "Yb": 2.08, "Ru": 1.97, "Ir": 1.76, "O": -1.18}, "charges_of_unlike_sites_e": {"O1": -1.21, "O2": -1.23, "O3": -1.11}, "mean_basin_volumes_Å3": {"Ba": 22.5, "Yb": 11.6, "Ru": 9.7, "Ir": 11.4, "O": 12.8}}, "structure": {"cell": {"a": 5.864, "c": 14.446}, "sites": [["Ba", "2a", 0, 0, 0], ["Ba", "2b", "1/3", "2/3", 0.1549], ["Ba", "2b", "1/3", "2/3", 0.84], ["Yb", "2a", 0, 0, 0.2488], ["Ru", "2b", "1/3", "2/3", 0.4125], ["Ir", "2b", "1/3", "2/3", 0.5862], ["O", "6c", 0.176, 0.824, 0.3384], ["O", "6c", 0.1757, 0.8243, 0.6652], ["O", "6c", 0.4899, 0.5101, 0.4982]], "relaxed_in": "r²SCAN", "starting_structure": "a calculated one from the Alexandria database"}, "ground_state": {"method": "r²SCAN", "program": "our DFT code", "energy_above_hull_meV_per_atom": 0, "magnetic_order": "antiferromagnetic"}, "notes_on_the_results": {"notes": ["The remaining notes are on the crystal's structure and ground state.", "In its magnetic order, a distortion shifts atoms by up to 0.02 Å, which is averaged out in the structure that is given.", "The ground state's band edges weren't searched for again with spin–orbit coupling, so its gap with that may be too wide."]}, "run_times": {"this_property": ["Our DFT code, r²SCAN single point with Bader charges (60 atoms, 200 k-points, spin-polarised): 2.0 h on 16 vCPUs (Intel Xeon)."]}}